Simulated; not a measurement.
{"formula": "Ni7Si", "space_group": "Fm-3m", "property": "core-level shift in X-ray photoemission", "of": {"line": "Si 2p", "reference": "silicon, in space group 227"}, "method": {"name": "r²SCAN without spin–orbit coupling, with a core electron lifted to the Fermi level on one atom in a supercell of 64 atoms, and the valence electrons relaxed (ΔSCF). Our own script subtracts the reference crystal's result", "program": "VASP 6.6.1, with our DFT code and pydefect 0.10.1 for a charged supercell's images", "known_error": "Our only tests on magnets were ten lines of Fe, Co, Ni, NiO, Co₃Sn₂S₂, CuBi₂O₄ and VN (to which r²SCAN gives moments), of which divalent Cu's lay 1.5 eV below the measured one, and the others from 0.7 below to 0.4 above, while in ionic oxides without moments most lines were about 1 eV too high."}, "notes": ["The reference is counted from its valence band's top, so the shift is higher than it would be from its Fermi level, by up to its gap. The reference's hole is corrected for its periodic images, and that is subtracted with it.", "A positive shift is a higher binding energy than the reference's. The initial-state part is from the level's depth in the ground state, and the screening part is positive where the hole is screened less well than in the reference. Satellites, vibrations and surfaces are left out.", "The level's depth is from the crystal's own cell, and the screening part from two runs of the supercell with the same settings, with the hole and without. There the hole's atom is a species of its own, and the others may have softer PAW files.", "The reference was calculated at its measured structure.", "The remaining notes are on the crystal's structure and ground state.", "r²SCAN can give a metal moments that are too large, or that the real one lacks, and can choose the wrong order."], "values": {"binding_energy_from_the_fermi_level_eV": 99.61, "binding_energy_shift_eV": 0.82, "initial_state_part_eV": 0.99, "screening_part_eV": -0.17, "counted_from": "the Fermi level", "reference_counted_from": "the valence band's top"}, "structure": {"cell": {"a": 6.95}, "sites": [["Ni", "4a", 0, 0, 0], ["Ni", "24d", 0, 0.25, 0.25], ["Si", "4b", 0.5, 0.5, 0.5]], "relaxed_in": "r²SCAN", "starting_structure": "a calculated one from the Alexandria database"}, "ground_state": {"method": "r²SCAN", "program": "our DFT code", "energy_above_hull_meV_per_atom": 20, "magnetic_order": "ferromagnetic"}, "notes_on_the_results": {"notes": ["The spins were started in the crystal's ferromagnetic order. The reference, silicon, is calculated with no moments allowed, so any shift includes what the moments themselves do."]}, "run_times": {"this_property": ["Our DFT code, r²SCAN DFPT permittivity and Born charges with their ground state (2 atoms, 9×9×9 k-mesh, further k-points of its own for the field's response): 3 s on 4 vCPUs (AMD EPYC).", "pydefect, image-charge correction: 2 s on 4 vCPUs (AMD EPYC).", "Its runs, timed or not, include those on its reference."]}}